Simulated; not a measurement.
{"formula": "TiRhZnIn", "space_group": "F-43m", "property": "Bader charges", "method": {"name": "r²SCAN, with Bader's analysis of the density", "program": "our DFT code", "known_error": "In our tests on over 100 crystals, our DFT code's and VASP's mean charges of an element differed by 0.01 e in the median, and by about 0.3 e at most, in perchlorates, where our DFT code's match a calculation with all the electrons."}, "notes": ["A Bader charge is not an oxidation state: in a salt it's usually smaller, and in an alloy it also counts how the atoms share the space.", "Our own script averages the atoms' charges, and gives any maximum of the density on a bond between two like atoms of a non-metal or metalloid to those atoms.", "Electrons between the atoms, as in an electride, count as an atom's unless the density has a maximum there."], "structure": {"cell": {"a": 6.325}, "sites": [["Ti", "4a", 0, 0, 0], ["Rh", "4c", 0.25, 0.25, 0.25], ["Zn", "4d", 0.75, 0.75, 0.75], ["In", "4b", 0.5, 0.5, 0.5]], "relaxed_in": "r²SCAN", "starting_structure": "a calculated one from the Alexandria database"}, "values": {"mean_charges_e": {"Ti": 1.34, "Rh": -1.4, "Zn": -0.14, "In": 0.2}, "mean_basin_volumes_Å3": {"Ti": 10.7, "Rh": 21.0, "Zn": 14.4, "In": 17.0}}, "ground_state": {"method": "r²SCAN", "program": "our DFT code", "energy_above_hull_meV_per_atom": 101, "magnetic_order": "none"}, "run_times": {"this_property": ["Our DFT code, r²SCAN single point with Bader charges (4 atoms, 15×15×15 k-mesh): 11 s on 4 vCPUs (AMD EPYC)."]}}